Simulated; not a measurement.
{"formula": "CaV2O4", "space_group": "P2_1/m", "property": "infrared spectrum", "method": {"name": "r²SCAN+U (U = 1 eV on V), from the harmonic vibrations at Γ and the Born charges, with those charges from Berry phases, and with the electronic permittivity in HSE06", "program": "dft", "known_error": "In our tests of r²SCAN on 200 measured infrared and Raman lines of 41 crystals, half of the frequencies were within 1.6% and nine in ten within 7%, soft ones worst, but no intensity was compared with a measurement; none of those tests was on a magnet."}, "notes": ["In our tests HSE06's electronic permittivity was 5% below the measured one in MnO, and 7 to 25% below PBEsol+U's in four oxides.", "By symmetry, the optical modes are 19Ag + 17Bg, seen in Raman spectra alone; and 22Au + 23Bu, seen in infrared spectra alone.", "Only a few kinds of bond are examined in naming a mode's motion, so it may also stretch others.", "The lines are at their harmonic, transverse frequencies. Stability away from Γ wasn't calculated. Intensities are areas, averaged over directions and for a mole of the formula as it's written. A relative one has the largest as 100, and is null where symmetry forbids the line. Brackets give the direction of the field that is absorbed. Only the main shares of the kinetic energy are given.", "The remaining notes are on the crystal's structure and ground state.", "In our tests on oxides, the gap in r²SCAN with a U missed measured ones by 0.5 eV on average, and was about as often too wide as too narrow.", "r²SCAN+U can choose the wrong magnetic order, or give one to a crystal that really has none."], "caution": "Some of these results are doubtful; see the notes after them.", "values": {"infrared_active_lines": 45, "strongest_line_cm-1": 405, "its_intensity_km_per_mol": 1117, "total_intensity_km_per_mol": 5510, "highest_polar_longitudinal_frequency_cm-1": 699, "lines": [{"frequency_cm-1": 64, "symmetry": "Au (∥ b)", "relative_intensity": 0, "raman_active": false, "kinetic_energy": "V 64%, O 36%"}, {"frequency_cm-1": 78, "symmetry": "Au (∥ b)", "relative_intensity": 0, "raman_active": false, "kinetic_energy": "V 66%, O 34%"}, {"frequency_cm-1": 140, "symmetry": "Ag", "relative_intensity": null, "raman_active": true, "kinetic_energy": "Ca 95%"}, {"frequency_cm-1": 151, "symmetry": "Bu (⊥ b)", "relative_intensity": 4, "raman_active": false, "kinetic_energy": "Ca 54%, V 36%"}, {"frequency_cm-1": 155, "symmetry": "Ag", "relative_intensity": null, "raman_active": true, "kinetic_energy": "Ca 87%"}, {"frequency_cm-1": 159, "symmetry": "Bu (⊥ b)", "relative_intensity": 3, "raman_active": false, "kinetic_energy": "V 46%, Ca 36%, O 17%"}, {"frequency_cm-1": 176, "symmetry": "Bu (⊥ b)", "relative_intensity": 0, "raman_active": false, "kinetic_energy": "Ca 58%, V 33%"}, {"frequency_cm-1": 183, "symmetry": "Au (∥ b)", "relative_intensity": 0, "raman_active": false, "kinetic_energy": "V 82%, O 18%"}, {"frequency_cm-1": 184, "symmetry": "Bu (⊥ b)", "relative_intensity": 2, "raman_active": false, "kinetic_energy": "Ca 61%, V 32%"}, {"frequency_cm-1": 186, "symmetry": "Bg", "relative_intensity": null, "raman_active": true, "kinetic_energy": "V 53%, Ca 29%, O 19%"}, {"frequency_cm-1": 192, "symmetry": "Bu (⊥ b)", "relative_intensity": 6, "raman_active": false, "kinetic_energy": "V 61%, O 20%, Ca 20%"}, {"frequency_cm-1": 206, "symmetry": "Ag", "relative_intensity": null, "raman_active": true, "kinetic_energy": "Ca 89%"}, {"frequency_cm-1": 206, "symmetry": "Bu (⊥ b)", "relative_intensity": 0, "raman_active": false, "kinetic_energy": "V 56%, Ca 31%"}, {"frequency_cm-1": 209, "symmetry": "Au (∥ b)", "relative_intensity": 0, "raman_active": false, "kinetic_energy": "V 78%"}, {"frequency_cm-1": 215, "symmetry": "Ag", "relative_intensity": null, "raman_active": true, "kinetic_energy": "Ca 76%, V 20%"}, {"frequency_cm-1": 218, "symmetry": "Au (∥ b)", "relative_intensity": 0, "raman_active": false, "kinetic_energy": "V 67%, Ca 22%"}, {"frequency_cm-1": 231, "symmetry": "Ag", "relative_intensity": null, "raman_active": true, "kinetic_energy": "V 60%, O 25%, Ca 16%"}, {"frequency_cm-1": 246, "symmetry": "Bu (⊥ b)", "relative_intensity": 1, "raman_active": false, "kinetic_energy": "V 72%, Ca 23%"}, {"frequency_cm-1": 250, "symmetry": "Bg", "relative_intensity": null, "raman_active": true, "kinetic_energy": "V 82%"}, {"frequency_cm-1": 250, "symmetry": "Au (∥ b)", "relative_intensity": 5, "raman_active": false, "kinetic_energy": "Ca 46%, V 38%, O 16%"}, {"frequency_cm-1": 259, "symmetry": "Bu (⊥ b)", "relative_intensity": 3, "raman_active": false, "kinetic_energy": "V 78%, Ca 17%"}, {"frequency_cm-1": 262, "symmetry": "Au (∥ b)", "relative_intensity": 1, "raman_active": false, "kinetic_energy": "V 74%, O 17%"}, {"frequency_cm-1": 268, "symmetry": "Ag", "relative_intensity": null, "raman_active": true, "kinetic_energy": "V 82%"}, {"frequency_cm-1": 269, "symmetry": "Bg", "relative_intensity": null, "raman_active": true, "kinetic_energy": "V 64%, O 32%"}, {"frequency_cm-1": 280, "symmetry": "Bu (⊥ b)", "relative_intensity": 0, "raman_active": false, "kinetic_energy": "V 47%, Ca 38%"}, {"frequency_cm-1": 282, "symmetry": "Ag", "relative_intensity": null, "raman_active": true, "kinetic_energy": "V 66%, O 27%"}, {"frequency_cm-1": 289, "symmetry": "Bg", "relative_intensity": null, "raman_active": true, "kinetic_energy": "Ca 59%, O 22%, V 19%"}, {"frequency_cm-1": 295, "symmetry": "Au (∥ b)", "relative_intensity": 1, "raman_active": false, "kinetic_energy": "V 73%, O 24%"}, {"frequency_cm-1": 308, "symmetry": "Bu (⊥ b)", "relative_intensity": 15, "raman_active": false, "kinetic_energy": "V 58%, O 29%"}, {"frequency_cm-1": 325, "symmetry": "Au (∥ b)", "relative_intensity": 48, "raman_active": false, "kinetic_energy": "Ca 68%, O 21%"}, {"frequency_cm-1": 326, "symmetry": "Bg", "relative_intensity": null, "raman_active": true, "kinetic_energy": "Ca 52%, O 36%"}, {"frequency_cm-1": 333, "symmetry": "Bg", "relative_intensity": null, "raman_active": true, "kinetic_energy": "O 87%"}, {"frequency_cm-1": 344, "symmetry": "Ag", "relative_intensity": null, "raman_active": true, "kinetic_energy": "O 93%"}, {"frequency_cm-1": 348, "symmetry": "Bg", "relative_intensity": null, "raman_active": true, "kinetic_energy": "O 80%"}, {"frequency_cm-1": 354, "symmetry": "Bu (⊥ b)", "relative_intensity": 0, "raman_active": false, "kinetic_energy": "V 72%, O 26%"}, {"frequency_cm-1": 364, "symmetry": "Au (∥ b)", "relative_intensity": 0, "raman_active": false, "kinetic_energy": "V 58%, O 26%, Ca 16%"}, {"frequency_cm-1": 364, "symmetry": "Ag", "relative_intensity": null, "raman_active": true, "kinetic_energy": "O 91%", "motion": "stretches V–O"}, {"frequency_cm-1": 393, "symmetry": "Au (∥ b)", "relative_intensity": 0, "raman_active": false, "kinetic_energy": "O 78%, V 22%", "motion": "stretches V–O"}, {"frequency_cm-1": 396, "symmetry": "Bu (⊥ b)", "relative_intensity": 25, "raman_active": false, "kinetic_energy": "O 81%, V 19%", "motion": "stretches V–O"}, {"frequency_cm-1": 401, "symmetry": "Au (∥ b)", "relative_intensity": 0, "raman_active": false, "kinetic_energy": "O 69%, V 31%", "motion": "stretches V–O"}, {"frequency_cm-1": 405, "symmetry": "Bu (⊥ b)", "relative_intensity": 100, "raman_active": false, "kinetic_energy": "O 71%, V 29%", "motion": "stretches V–O"}, {"frequency_cm-1": 407, "symmetry": "Bg", "relative_intensity": null, "raman_active": true, "kinetic_energy": "O 81%", "motion": "stretches V–O"}, {"frequency_cm-1": 409, "symmetry": "Bg", "relative_intensity": null, "raman_active": true, "kinetic_energy": "O 96%", "motion": "stretches V–O"}, {"frequency_cm-1": 410, "symmetry": "Ag", "relative_intensity": null, "raman_active": true, "kinetic_energy": "O 92%", "motion": "stretches V–O"}, {"frequency_cm-1": 418, "symmetry": "Au (∥ b)", "relative_intensity": 0, "raman_active": false, "kinetic_energy": "O 83%, V 17%", "motion": "stretches V–O"}, {"frequency_cm-1": 423, "symmetry": "Ag", "relative_intensity": null, "raman_active": true, "kinetic_energy": "O 97%", "motion": "stretches V–O"}, {"frequency_cm-1": 423, "symmetry": "Bg", "relative_intensity": null, "raman_active": true, "kinetic_energy": "O 96%", "motion": "stretches V–O"}, {"frequency_cm-1": 425, "symmetry": "Au (∥ b)", "relative_intensity": 0, "raman_active": false, "kinetic_energy": "O 83%, V 17%", "motion": "stretches V–O"}, {"frequency_cm-1": 426, "symmetry": "Bg", "relative_intensity": null, "raman_active": true, "kinetic_energy": "O 97%", "motion": "stretches V–O"}, {"frequency_cm-1": 427, "symmetry": "Ag", "relative_intensity": null, "raman_active": true, "kinetic_energy": "O 97%", "motion": "stretches V–O"}, {"frequency_cm-1": 428, "symmetry": "Bu (⊥ b)", "relative_intensity": 87, "raman_active": false, "kinetic_energy": "O 75%, V 23%", "motion": "stretches V–O"}, {"frequency_cm-1": 435, "symmetry": "Ag", "relative_intensity": null, "raman_active": true, "kinetic_energy": "O 93%", "motion": "stretches V–O"}, {"frequency_cm-1": 440, "symmetry": "Bu (⊥ b)", "relative_intensity": 31, "raman_active": false, "kinetic_energy": "O 88%", "motion": "stretches V–O"}, {"frequency_cm-1": 444, "symmetry": "Bg", "relative_intensity": null, "raman_active": true, "kinetic_energy": "O 94%", "motion": "stretches V–O"}, {"frequency_cm-1": 446, "symmetry": "Au (∥ b)", "relative_intensity": 0, "raman_active": false, "kinetic_energy": "O 75%, V 25%", "motion": "stretches V–O"}, {"frequency_cm-1": 452, "symmetry": "Bu (⊥ b)", "relative_intensity": 71, "raman_active": false, "kinetic_energy": "O 77%, V 21%", "motion": "stretches V–O"}, {"frequency_cm-1": 454, "symmetry": "Ag", "relative_intensity": null, "raman_active": true, "kinetic_energy": "O 97%", "motion": "stretches V–O"}, {"frequency_cm-1": 454, "symmetry": "Bg", "relative_intensity": null, "raman_active": true, "kinetic_energy": "O 81%, V 19%", "motion": "stretches V–O"}, {"frequency_cm-1": 461, "symmetry": "Au (∥ b)", "relative_intensity": 2, "raman_active": false, "kinetic_energy": "O 87%", "motion": "stretches V–O"}, {"frequency_cm-1": 472, "symmetry": "Bu (⊥ b)", "relative_intensity": 4, "raman_active": false, "kinetic_energy": "O 93%", "motion": "stretches V–O"}, {"frequency_cm-1": 475, "symmetry": "Au (∥ b)", "relative_intensity": 1, "raman_active": false, "kinetic_energy": "O 82%, V 18%", "motion": "stretches V–O"}, {"frequency_cm-1": 478, "symmetry": "Ag", "relative_intensity": null, "raman_active": true, "kinetic_energy": "O 81%, V 19%", "motion": "stretches V–O"}, {"frequency_cm-1": 483, "symmetry": "Au (∥ b)", "relative_intensity": 0, "raman_active": false, "kinetic_energy": "O 86%", "motion": "stretches V–O"}, {"frequency_cm-1": 487, "symmetry": "Bu (⊥ b)", "relative_intensity": 4, "raman_active": false, "kinetic_energy": "O 91%", "motion": "stretches V–O"}, {"frequency_cm-1": 500, "symmetry": "Bu (⊥ b)", "relative_intensity": 3, "raman_active": false, "kinetic_energy": "O 82%, V 17%", "motion": "stretches V–O"}, {"frequency_cm-1": 506, "symmetry": "Bg", "relative_intensity": null, "raman_active": true, "kinetic_energy": "O 88%", "motion": "stretches V–O"}, {"frequency_cm-1": 516, "symmetry": "Au (∥ b)", "relative_intensity": 8, "raman_active": false, "kinetic_energy": "O 81%, V 17%", "motion": "stretches V–O"}, {"frequency_cm-1": 521, "symmetry": "Au (∥ b)", "relative_intensity": 6, "raman_active": false, "kinetic_energy": "O 76%, V 22%", "motion": "stretches V–O"}, {"frequency_cm-1": 528, "symmetry": "Bu (⊥ b)", "relative_intensity": 10, "raman_active": false, "kinetic_energy": "O 84%, V 16%", "motion": "stretches V–O"}, {"frequency_cm-1": 529, "symmetry": "Ag", "relative_intensity": null, "raman_active": true, "kinetic_energy": "O 90%", "motion": "stretches V–O"}, {"frequency_cm-1": 538, "symmetry": "Bu (⊥ b)", "relative_intensity": 8, "raman_active": false, "kinetic_energy": "O 87%", "motion": "stretches V–O"}, {"frequency_cm-1": 550, "symmetry": "Au (∥ b)", "relative_intensity": 5, "raman_active": false, "kinetic_energy": "O 78%, V 22%", "motion": "stretches V–O"}, {"frequency_cm-1": 561, "symmetry": "Bg", "relative_intensity": null, "raman_active": true, "kinetic_energy": "O 97%", "motion": "stretches V–O"}, {"frequency_cm-1": 566, "symmetry": "Ag", "relative_intensity": null, "raman_active": true, "kinetic_energy": "O 95%", "motion": "stretches V–O"}, {"frequency_cm-1": 569, "symmetry": "Bg", "relative_intensity": null, "raman_active": true, "kinetic_energy": "O 98%", "motion": "stretches V–O"}, {"frequency_cm-1": 574, "symmetry": "Au (∥ b)", "relative_intensity": 32, "raman_active": false, "kinetic_energy": "O 76%, V 24%", "motion": "stretches V–O"}, {"frequency_cm-1": 581, "symmetry": "Ag", "relative_intensity": null, "raman_active": true, "kinetic_energy": "O 97%", "motion": "stretches V–O"}, {"frequency_cm-1": 581, "symmetry": "Bu (⊥ b)", "relative_intensity": 5, "raman_active": false, "kinetic_energy": "O 84%, V 16%", "motion": "stretches V–O"}, {"frequency_cm-1": 603, "symmetry": "Ag", "relative_intensity": null, "raman_active": true, "kinetic_energy": "O 100%"}, {"frequency_cm-1": 623, "symmetry": "Bg", "relative_intensity": null, "raman_active": true, "kinetic_energy": "O 88%"}, {"frequency_cm-1": 664, "symmetry": "Bu (⊥ b)", "relative_intensity": 0, "raman_active": false, "kinetic_energy": "O 71%, V 29%", "motion": "stretches V–O"}]}, "structure": {"cell": {"a": 5.117, "b": 11.111, "c": 5.898, "beta": 90.62}, "sites": [["Ca", "2e", 0.1586, 0.25, 0.2589], ["Ca", "2e", 0.5309, 0.25, 0.762], ["V", "2a", 0, 0, 0], ["V", "2c", 0, 0, 0.5], ["V", "4f", 0.4886, 0.5103, 0.7502], ["O", "4f", 0.1557, 0.5995, 0.749], ["O", "4f", 0.18, 0.588, 0.2505], ["O", "4f", 0.3372, 0.104, 0.5133], ["O", "4f", 0.3372, 0.1048, 0.0053]], "relaxed_in": "r²SCAN+U (U = 1 eV on V)", "starting_structure": "a calculated one from the Materials Project"}, "ground_state": {"method": "r²SCAN+U", "program": "dft", "energy_above_hull_meV_per_atom": 23, "magnetic_order": "antiferromagnetic"}, "notes_on_the_results": {"notes": ["The second strongest line, at 428 cm⁻¹, is 87% as strong as the strongest, so a small error could make them change places.", "The Born charges, as means over directions and each element's atoms, are 2.62 for Ca, 3.08 for V and −2.19 for O. A line's dipole needn't follow from the mean Born charges, since their principal values run from 2.00 to 3.79 for Ca, from 1.59 to 5.18 for V and from −2.89 to −1.53 for O.", "The remaining notes are on the crystal's structure and ground state.", "The crystal's relaxation began in space group P2_1 with 28 atoms in the primitive cell, and ended within 0.03 Å of the higher symmetry of space group P2_1/m.", "The crystal lies 23 meV per atom above another structure of this formula, one from the Materials Project in space group P2_1/c."]}, "run_times": {"this_property": ["r²SCAN+U finite-difference Γ-point phonons with their ground state (56 atoms, 45 k-points, spin-polarised): 2.3 h on 16 vCPUs (Intel Xeon).", "r²SCAN+U single point with Berry-phase polarisation, 45 runs (56 atoms, 112 k-points, spin-polarised): 2.4 to 17 min each on 16 vCPUs, summing to 6.9 h.", "HSE06 single point (56 atoms, 16 k-points, spin-polarised): 2.8 h on 16 vCPUs (Intel Xeon).", "HSE06 DFPT permittivity and Born charges with their ground state (56 atoms, 16 k-points, further k-points of its own for the field's response, spin-polarised): 78 min on 32 vCPUs (Intel Xeon).", "Together these used 233 vCPU-hours."]}}